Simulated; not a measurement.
{"formula": "Ca2Ru2C3", "space_group": "P2_1/c", "property": "electric field gradients and quadrupole couplings", "method": {"name": "r²SCAN", "program": "dft", "known_error": "In our tests on 74 crystals, 83 quadrupole couplings of various elements lay typically 10% from the measured ones, and within 25% four times in five, though small ones can be far off."}, "notes": ["The gradients are for atoms at rest. Vzz is the tensor's principal value of largest size. A coupling is the size of eQVzz/h, for the isotope's tabulated quadrupole moment Q (Stone, IAEA, INDC(NDS)-0833, 2021). A site's number counts its element's sites in the structure's order."], "caution": "Some of these results are doubtful; see the notes after them.", "values": {"sites": {"Ca": {"Vzz_1e21_V_per_m2": 3.38, "asymmetry": 0.93, "Vzz_axis": "at 69° to its shortest bond (to C)", "isotope": "43Ca", "quadrupole_coupling_size_MHz": 3.34, "highest_NQR_line_MHz": 0.649}, "Ru": {"Vzz_1e21_V_per_m2": 8.12, "asymmetry": 0.55, "isotope": "101Ru", "quadrupole_coupling_size_MHz": 90.4, "highest_NQR_line_MHz": 25.7}, "C1": {"Vzz_1e21_V_per_m2": -2.87, "asymmetry": 0.55}, "C2": {"Vzz_1e21_V_per_m2": -1.83, "asymmetry": 0.12}}}, "structure": {"cell": {"a": 5.801, "b": 5.902, "c": 6.724, "beta": 119.57}, "sites": [["Ca", "4e", 0.1836, 0.112, 0.4212], ["Ru", "4e", 0.335, 0.5962, 0.5651], ["C", "2a", 0, 0, 0], ["C", "4e", 0.3876, 0.6685, 0.2968]], "relaxed_in": "r²SCAN", "starting_structure": "a calculated one from the Alexandria database"}, "ground_state": {"method": "r²SCAN", "program": "dft", "energy_above_hull_meV_per_atom": 105, "magnetic_order": "none"}, "notes_on_the_results": {"notes": ["At Ru, C1 and C2, a coarser mesh of k-points may change the gradient by up to a quarter, or by 0.04 × 10²¹ V/m² where it is small.", "Where the asymmetry is near 1, Vzz's sign and axis say little."]}, "run_times": {"this_property": ["r²SCAN single point with electric field gradients, 2 runs (14 atoms): 12 s (490 k-points) and 18 s (990 k-points) on 16 vCPUs (AMD EPYC)."]}}